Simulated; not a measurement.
{"formula": "CsCuCrTe2Se", "space_group": "P2_1/m", "property": "band gap", "method": {"name": "HSE06, without phonons or spin–orbit coupling", "program": "dft", "known_error": "In our tests HSE06 left no gap in two magnets that are measured to have one of about 1 eV or more."}, "notes": ["The calculation keeps the crystal's symmetry, so it could miss a gap that needs orbitals or charges to order, or atoms to pair.", "The remaining notes are on the crystal's structure and ground state.", "Without a U, r²SCAN+rVV10 can turn an insulating sulfide or selenide with moments into a metal, as r²SCAN did GaV₄S₈ in our tests, though most such metals had no gap in HSE06 either.", "r²SCAN+rVV10 can give a metal moments that are too large, or that the real one lacks, and can choose the wrong order."], "caution": "The crystal's structure or ground state is in some doubt; see the notes after the results.", "structure": {"cell": {"a": 9.617, "b": 3.876, "c": 10.54, "beta": 118.37}, "sites": [["Cs", "2e", 0.0337, 0.25, 0.2286], ["Cu", "2e", 0.5253, 0.25, 0.5973], ["Cr", "2e", 0.4691, 0.25, 0.1532], ["Te", "2e", 0.3364, 0.25, 0.8594], ["Te", "2e", 0.6724, 0.25, 0.4457], ["Se", "2e", 0.7068, 0.25, 0.8506]], "relaxed_in": "r²SCAN+rVV10", "starting_structure": "a calculated one from the Open Quantum Materials Database"}, "values": {"band_gap_eV": 0.0}, "ground_state": {"method": "r²SCAN+rVV10", "program": "dft", "energy_above_hull_meV_per_atom": 36, "band_gap_eV": 0.0, "band_gap_with_spin_orbit_eV": 0.0, "magnetic_order": "ferromagnetic", "kind_of_order_is_decided_in_this_method": false}, "notes_on_the_results": {"notes": ["Neither spin has a gap at the Fermi level in HSE06.", "The remaining notes are on the crystal's structure and ground state.", "The magnetic order is undecided, since the lowest states are too close to rank with confidence."]}, "run_times": {"this_property": ["HSE06 single point with band energies (12 atoms, 48 k-points, bands at 11 k-points, spin-polarised): 4.6 min on 16 vCPUs (Intel Xeon).", "HSE06 single point with band energies (12 atoms, 48 k-points, bands at 11 k-points, spin-polarised): 2.5 min on 32 vCPUs (Intel Xeon).", "PBEsol+U single point, 6 runs (12 atoms, 12 k-points, spin-polarised): 14 to 29 s each on 4 vCPUs (Intel Xeon), summing to 2.2 min.", "PBEsol+U search for the lowest filling of the orbitals (12 atoms, 12 k-points, spin-polarised, light settings): 26 s on 4 vCPUs (Intel Xeon).", "Together these used 2.7 vCPU-hours."]}}